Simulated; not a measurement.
{"formula": "Sc4AsTe3", "space_group": "I4/mmm", "property": "optical response and colour of a metal", "method": {"name": "r²SCAN", "program": "dft", "known_error": "In our tests on 21 metals, its reflectance near 633 nm missed the measured one by 4 percentage points in the median, but by 19 to 28 in copper, TiN and AuAl₂, and in an earlier test by 38 in VN."}, "notes": ["The spectrum is that of independent particles, without local fields or spin–orbit coupling. The free electrons' damping isn't calculated, but taken as 0.1 eV. The transitions between bands are smeared by 0.1 eV, and their lifetimes, which would smooth peaks and dips, are left out.", "A reflectance is a flat surface's at normal incidence, and the colour is that of its mirror reflection in daylight. They and ε are means over polarisations. The film is free-standing and has that mean ε, and the sunlight is AM1.5G. The sphere is far smaller than the wavelength, and a value for a range is a mean over photon energy. The dip is the lowest clear local minimum from 390 to 750 nm, and its place is only rough.", "The lowest plasmon is taken as the first energy at which ε₁ rises through zero with an ε₂ under 2, or under 5 if that zero is sharp. The strongest peak of energy loss can lie far higher. Over 8 eV ε₁ often grazes zero, so the plasmon can be many eV wide, and another zero could have counted. Its energy hasn't been tested against measurement."], "caution": "The crystal's structure or ground state is in some doubt; see the notes after the results.", "values": {"unscreened_plasma_energy_of_free_electrons_eV": 3.93, "least_unscreened_plasma_energy_over_polarisations_eV": 1.96, "polarisation_of_plasmon_and_onset": "across c", "lowest_plasmon_eV": 16.67, "interband_onset_eV": null, "reflectance_percent": {"450 nm": 30, "550 nm": 26, "633 nm": 20, "650 nm": 19}, "permittivity_at_633_nm": {"ε1": 4.8, "ε2": 3.5}, "dip_in_reflectance": {"wavelength_nm": 670, "reflectance_percent": 18}, "interband_ε2": {"0.5 eV": 27, "0.75 eV": 24, "1 eV": 7.8, "1.25 eV": 4.1, "1.5 eV": 3.9, "2 eV": 3.5, "3 eV": 8.0, "5 eV": 8.2}, "colour_CIELAB": {"L*": 58, "a*": -4, "b*": -7, "C*": 8}, "sunlight_absorbed_by_an_opaque_piece_percent": 58, "daylight_through_a_10_nm_film_percent": 58, "width_of_hyperbolic_range_eV": 0.08, "absorption_of_a_small_sphere_in_water_um2_per_um3": {"400 to 700 nm": 11, "700 to 1350 nm": 18}, "mean_interband_ε2_from_800_to_2500_nm": 12}, "structure": {"cell": {"a": 5.769, "c": 11.734}, "sites": [["Sc", "4c", 0, 0.5, 0], ["Sc", "4e", 0, 0, 0.222], ["As", "2a", 0, 0, 0], ["Te", "2b", 0, 0, 0.5], ["Te", "4d", 0, 0.5, 0.25]], "relaxed_in": "r²SCAN", "starting_structure": "a calculated one from the Alexandria database"}, "ground_state": {"method": "r²SCAN", "program": "dft", "energy_above_hull_meV_per_atom": 87, "magnetic_order": "none"}, "notes_on_the_results": {"notes": ["The free electrons' plasma energy is 3.93 eV (4.6 across c and 2.0 along c). The plasmon is given for light polarised across c, where the crystal conducts best. That polarisation's ε₁ first rises through zero at 1.55 eV, but with an ε₂ of 3.1 that is too damped to count as a plasmon. With such a loss a zero counts only if its width is under a fifth of its energy, and this one's width is 0.45 eV. The lowest zero that is sharp, or has little loss, is the plasmon at 16.67 eV.", "Up to 8 eV, the mean ε₂ of the transitions between bands has local peaks of 29 at 0.6 eV and 11 at 4.1 eV. For light polarised across c, the ε₂ of the transitions between bands is already over 1 at 0.3 eV, the lowest energy that is looked at, so no onset is given. A clear window, in which it stays under 1 just above the plasmon, is looked for only where the plasmon lies under 5 eV.", "Between 0.5 and 5 eV, a small sphere of it in water absorbs with its most prominent peak at 1.35 eV, where its cross-section for each volume is 36 μm² per μm³ and ε is −3.3 + 3.5i for the polarisation that absorbs most. By 5 eV that cross-section has risen further, to 47. The sphere's plasmon needs ε₁ near −3.5 and a small ε₂.", "From 0.34 eV to 0.42 eV the crystal is hyperbolic: ε₁ is negative for one polarisation and positive for another, and in both larger in size than ε₂. The loss matters least at 0.37 eV, where ε is −138 + 48i across c and 38 + 32i along c. Its lower end is set by the positive ε₁, and just beyond it ε is 25 + 28i along c. Its upper end is set by the positive ε₁, and just beyond it ε is 47 + 48i along c.", "The remaining notes are on the crystal's structure and ground state.", "Another structure of this formula, one from Alexandria in space group Cmmm, lies 37 meV per atom below the crystal."]}, "run_times": {"this_property": ["r²SCAN single point with independent-particle optics (8 atoms, 392 k-points, 196-point k-mesh for the optics, 131 bands, k·p interpolation between the k-points): 65 s on 4 vCPUs (AMD EPYC)."]}}